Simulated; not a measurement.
{"material": "amorphous Sb₁₉Te₈₁", "family": "selector and phase-change alloys", "design": {"base": "Te", "second": "Sb", "second_percent": 19, "third": null, "third_percent": 0, "fourth": null, "fourth_percent": 0}, "nominal_atomic_percent": {"Sb": 19.0, "Te": 81.0}, "method": "One cell of this glass, which learned potentials quenched from the melt and DFT then relaxed. One cell's values scatter about the glass's. The melts were cooled under a load, which was chosen to bring six trial glasses near their measured densities. So fast a quench leaves more disorder than a real glass has, and the composition may really crystallise or unmix. VASP then calculated the cells in r²SCAN+rVV10 at one k-point, without spin. A cell counts as relaxed if no force is over 0.15 eV/Å. A learned potential proposes how the ions follow a strain or a field, and directions in which it slides are pinned. That can leave one cell's modulus a fifth too high. The moduli are Voigt's averages, an upper bound. Neighbours are counted within 0.4 Å of the sum of their covalent radii but not across four-membered rings, and their means are over the atoms. The mean bond length averages each kind of bond's median. The formation energy is from the elements' crystals and molecules, whose runs had their own cutoff and k-meshes, with no correction. The electrons' responses are plain r²SCAN's. The spectrum is of independent electrons on a finer mesh, with the empty bands raised by HSE06's shift. Tauc's line is fitted where α is 100,000 to 400,000 per cm. The index is at 1550 nm, from that spectrum alone. The index leaves out the defects' absorption, below the Tauc gap or under 0.25 eV in r²SCAN. A nearly gapless cell's index can be a fifth from the others'.", "check_against_measurements": {"summary": "Against measurements on chalcogenide films and glasses, this method's mean error, and its root-mean-square error in a change, were: density 3% low and 4% (32 cases, and 1 with no value); Young's modulus 14% low and 20% (32 cases); index 7% high and 11% (18 cases); dielectric constant κ 4% high and 24% (8 cases, and 2 with no value); Tauc gap 22% low and 29% (27 cases). Over amorphous materials of all sorts, they were 1% high and 2% for 50 bond lengths, and 1% high and 13% for 53 coordination numbers. Between like materials the Tauc gap did no better than predicting no change. There were too few cases to judge dielectric constant κ. No formation energy or thermal conductivity was compared.", "properties": {"density": {"bar": "met", "least_change_taken_as_resolved": "10%"}, "Young's modulus": {"bar": "missed, with an error in a change of 20%, against a bar of 13% and 44% for predicting no change", "least_change_taken_as_resolved": "22%"}, "refractive index": {"bar": "missed, with an error in a change of 11%, against a bar of 3.5% and 22% for predicting no change", "least_change_taken_as_resolved": "13%"}, "mean bond length": {"bar": "missed, with an error in a change of 2.7% among films, against a bar of 2% and 22% for predicting no change", "least_change_taken_as_resolved": "4%"}, "mean coordination number": {"bar": "missed, with an error in a change of 13% (15% among films), against a bar of 10% and 69% for predicting no change", "least_change_taken_as_resolved": "17%"}}, "failed": {"Tauc gap, between like materials": "an error in a change of 29%, against a bar of 9% and 24% for predicting no change"}}, "atoms_in_the_cell": {"Sb": 18, "Te": 79}, "density_g_per_cm3": 5.805, "youngs_modulus_gpa": 20.166, "mean_coordination": 2.495, "mean_bond_length_angstrom": 2.889, "formation_energy_ev_per_atom": 0.062, "refractive_index": 5.065, "tauc_gap_ev": 0.608, "bulk_modulus_gpa": 18.306, "shear_modulus_gpa": 7.66, "hse06_gap_between_levels_at_gamma_ev": 0.556, "failures": ["It gave no response to a field. Its gap in r²SCAN is under 0.25 eV, which is too narrow for a finite field."], "structure_from_the_learned_potential": {"cubic_cell_side_angstrom": 14.962, "positions_angstrom": {"Sb": [[7.483, 3.409, 3.257], [0.627, 11.049, 13.77], [1.889, 8.512, 5.714], [0.969, 3.206, 9.068], [4.052, 10.661, 9.482], [13.848, 13.536, 2.064], [10.154, 7.679, 6.174], [3.992, 7.698, 3.347], [3.374, 14.415, 12.382], [14.867, 2.503, 2.971], [5.508, 1.176, 8.003], [4.396, 3.216, 1.537], [1.273, 4.139, 13.916], [12.866, 5.333, 7.994], [8.709, 0.761, 5.807], [2.943, 13.239, 2.879], [12.861, 9.891, 3.294], [6.01, 8.149, 12.361]], "Te": [[9.483, 5.99, 0.488], [2.07, 9.394, 1.128], [3.663, 12.985, 6.105], [3.623, 13.987, 9.567], [6.229, 10.534, 3.5], [7.033, 2.981, 6.362], [1.237, 0.138, 8.667], [10.051, 0.663, 2.023], [7.726, 10.394, 7.634], [12.433, 11.435, 5.609], [8.95, 9.604, 11.864], [7.711, 9.031, 14.396], [1.46, 13.462, 0.316], [0.377, 6.026, 9.679], [10.285, 2.994, 3.683], [5.049, 1.775, 12.407], [12.804, 13.648, 8.379], [10.492, 6.324, 9.602], [3.703, 10.554, 12.565], [10.807, 7.896, 3.416], [11.113, 7.761, 11.994], [13.268, 4.958, 2.518], [7.249, 5.511, 12.244], [11.718, 14.95, 12.825], [12.518, 8.45, 0.102], [1.23, 10.853, 3.411], [14.512, 8.898, 11.756], [8.701, 11.938, 3.883], [6.983, 4.723, 9.609], [13.282, 1.178, 1.024], [0.075, 4.057, 6.161], [12.874, 11.135, 14.567], [9.001, 12.787, 0.145], [13.724, 11.617, 10.06], [0.209, 7.185, 1.472], [7.577, 0.957, 10.126], [2.785, 1.136, 6.138], [5.079, 11.778, 1.373], [13.143, 1.787, 6.169], [7.686, 6.374, 4.092], [12.96, 3.077, 12.004], [10.415, 4.892, 6.392], [2.227, 8.215, 11.613], [1.056, 2.174, 11.904], [4.059, 4.518, 13.379], [7.793, 3.778, 0.348], [9.59, 1.679, 13.566], [4.616, 10.318, 6.577], [10.248, 10.367, 8.96], [13.801, 5.856, 12.119], [0.46, 14.638, 4.149], [6.848, 13.754, 6.607], [0.745, 12.237, 6.242], [4.044, 7.199, 14.339], [14.183, 7.714, 4.822], [0.953, 9.985, 7.967], [9.792, 1.375, 8.544], [10.215, 3.804, 11.842], [5.77, 1.036, 0.134], [12.816, 8.252, 7.236], [6.584, 11.877, 10.093], [4.541, 7.839, 9.29], [13.11, 2.41, 9.019], [5.215, 6.08, 5.377], [9.99, 12.779, 12.522], [11.91, 4.701, 0.113], [2.211, 5.567, 2.887], [5.74, 12.878, 12.757], [1.9, 2.032, 0.823], [9.99, 10.613, 1.815], [14.857, 13.271, 11.998], [10.11, 13.284, 8.898], [5.97, 6.854, 1.48], [7.253, 7.676, 8.529], [4.338, 1.139, 3.645], [7.377, 0.406, 2.948], [2.212, 6.031, 7.058], [11.419, 13.688, 4.08], [4.403, 3.674, 9.35]]}}, "structure_relaxed_by_dft": {"cubic_cell_side_angstrom": 15.198, "positions_angstrom": {"Sb": [[7.285, 3.483, 3.484], [0.532, 11.358, 13.903], [1.793, 8.374, 5.586], [1.227, 3.112, 9.515], [4.459, 10.715, 9.673], [14.182, 13.774, 2.064], [9.976, 7.773, 5.981], [4.082, 7.879, 3.219], [3.558, 14.689, 12.626], [14.672, 2.515, 3.053], [5.308, 1.415, 8.224], [4.252, 3.103, 1.487], [1.353, 4.388, 13.967], [13.095, 5.434, 8.067], [8.746, 1.02, 6.222], [2.997, 13.526, 3.134], [13.367, 9.97, 3.399], [6.382, 8.152, 12.568]], "Te": [[9.569, 5.747, 0.518], [2.085, 9.589, 0.974], [3.807, 13.162, 5.946], [3.723, 14.093, 9.861], [6.557, 10.562, 3.88], [6.96, 3.19, 6.73], [1.409, 0.061, 8.843], [10.211, 0.889, 2.421], [8.314, 10.249, 8.147], [12.95, 11.619, 5.72], [9.221, 9.737, 12.552], [7.735, 8.919, 14.885], [1.23, 13.738, 0.268], [0.449, 6.02, 9.61], [10.341, 3.433, 4.217], [5.291, 1.723, 12.691], [13.165, 13.755, 8.447], [10.796, 6.688, 9.903], [3.876, 10.665, 12.493], [11.0, 8.174, 3.384], [11.449, 8.015, 12.56], [13.465, 5.067, 2.291], [7.411, 5.427, 12.689], [11.633, 0.105, 12.814], [12.65, 8.512, 0.059], [1.268, 10.956, 3.422], [14.904, 8.908, 12.017], [9.342, 12.452, 4.215], [7.007, 4.588, 10.056], [13.319, 1.137, 1.0], [15.045, 4.279, 6.098], [13.141, 11.207, 15.032], [8.774, 13.048, 0.067], [14.055, 11.693, 10.107], [0.355, 7.333, 1.317], [8.05, 0.579, 10.378], [2.892, 1.13, 6.49], [5.232, 11.949, 1.905], [12.823, 2.266, 5.378], [7.847, 6.673, 4.066], [12.928, 3.137, 11.791], [10.283, 5.046, 6.729], [2.391, 8.243, 11.557], [1.017, 2.211, 12.208], [4.193, 4.609, 13.504], [8.261, 3.328, 0.741], [9.25, 1.58, 12.81], [4.694, 10.465, 5.978], [10.851, 10.554, 9.381], [14.066, 6.058, 12.045], [0.386, 14.883, 4.278], [7.001, 14.342, 7.386], [0.53, 12.275, 6.136], [3.98, 7.314, 14.319], [14.252, 7.648, 4.879], [1.237, 10.011, 7.795], [10.21, 1.342, 8.811], [10.325, 4.253, 11.466], [5.502, 0.851, 0.139], [12.876, 8.272, 7.248], [7.019, 11.762, 10.292], [4.8, 7.898, 9.306], [13.603, 2.465, 9.163], [5.358, 6.34, 5.311], [10.181, 12.88, 12.917], [12.101, 4.853, 15.084], [2.232, 5.763, 2.878], [5.795, 12.994, 12.917], [1.652, 2.269, 0.698], [9.862, 11.114, 1.875], [14.661, 13.478, 12.184], [10.462, 13.407, 8.986], [5.886, 6.887, 1.249], [7.637, 7.472, 9.007], [4.252, 1.208, 3.692], [7.504, 0.607, 3.352], [2.21, 5.878, 7.009], [11.471, 14.312, 4.277], [4.283, 4.153, 9.482]]}}, "run_times": ["melt and quench on a learned NEP in LAMMPS, and an anneal on PET-MAD-S 1.6, 6 runs (97 to 104 atoms): 943 to 1,326 s each on 4 vCPUs (AMD EPYC).", "r²SCAN+rVV10 relaxation in VASP, 5 runs (97 to 103 atoms): 716 to 2,687 s each on 16 vCPUs (AMD EPYC, Intel Xeon).", "a step, with no result, 3 runs: 86 to 135 s each on 16 vCPUs (AMD EPYC).", "r²SCAN+rVV10 elastic constants in VASP, 5 runs (97 to 103 atoms): 899 to 3,066 s each on 16 vCPUs (AMD EPYC, Intel Xeon).", "HSE06 levels in VASP, 3 runs (97 to 103 atoms): 186 to 284 s each on 16 vCPUs (AMD EPYC).", "r²SCAN optical spectrum in VASP, 3 runs (97 to 103 atoms): 753 to 927 s each on 16 vCPUs (AMD EPYC)."]}